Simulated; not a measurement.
{"formula": "C12H13N5O2S", "space_group": "P-1", "property": "relaxed structure and formation energy", "method": {"name": "r²SCAN+rVV10", "program": "dft", "known_error": "On molecular and organic crystals with hydrogen in our tests, none with a Hubbard U, it put 14 formation energies 0.1 eV per atom below their measured enthalpies, and made volumes 5% too small, on average. Its competing phases and elements may have used any of our builds. Put on one zero, their energies agreed within 0.13 meV per atom in nine of ten, but about one magnetic run in fifty ended in another state."}, "notes": ["The hull is built from a list of measured and predicted phases of these elements, in the same method. Most of those were relaxed by a learned potential and then loosely by DFT, which in a few left the potential's cell as it was.", "The formation energy leaves out zero-point energy, which matters with so much hydrogen, and in our tests those of compounds rich in N–H bonds lay 0.06 to 0.19 eV per atom below their measured enthalpies.", "The cohesive energy is relative to free atoms, and not to free molecules.", "An organic compound can lie far above the hull and still keep, since its bonds change only over high barriers.", "The groups are judged by their atoms' distances, and leave out bonds to metals.", "A label such as C1 counts that element's sites, in the structure's order.", "The formation energy is relative to graphite, H₂ molecules, O₂ molecules, N₂ molecules and orthorhombic S₈.", "Our list of phases has no other structure of this formula, so none was compared.", "In a crystal of molecules, the gap in r²SCAN+rVV10 was typically 35 to 45% narrower than by G₀W₀ in our tests."], "structure": {"cell": {"a": 5.696, "b": 9.569, "c": 12.122, "alpha": 90.76, "beta": 91.58, "gamma": 102.55}, "sites": [["C", "2i", 0.0414, 0.0803, 0.1559], ["C", "2i", 0.0276, 0.9583, 0.737], ["C", "2i", 0.0764, 0.9418, 0.3184], ["C", "2i", 0.0861, 0.484, 0.2336], ["C", "2i", 0.1466, 0.4221, 0.897], ["C", "2i", 0.2109, 0.0189, 0.1052], ["C", "2i", 0.207, 0.8946, 0.6839], ["C", "2i", 0.2444, 0.88, 0.2668], ["C", "2i", 0.2603, 0.3831, 0.3942], ["C", "2i", 0.3119, 0.9184, 0.16], ["C", "2i", 0.3049, 0.3156, 0.8981], ["C", "2i", 0.4519, 0.7638, 0.6553], ["H", "2i", -0.0199, 0.3832, 0.9399], ["H", "2i", 0.0273, 0.9142, 0.4023], ["H", "2i", 0.0188, 0.5134, 0.3963], ["H", "2i", 0.0382, 0.8413, 0.8863], ["H", "2i", 0.2366, 0.5256, 0.9332], ["H", "2i", 0.2633, 0.0485, 0.0221], ["H", "2i", 0.2085, 0.2131, 0.8626], ["H", "2i", 0.3251, 0.8031, 0.3106], ["H", "2i", 0.3581, 0.3002, 0.9835], ["H", "2i", 0.3974, 0.3636, 0.2451], ["H", "2i", 0.445, 0.8718, 0.12], ["H", "2i", 0.4312, 0.1293, 0.4943], ["H", "2i", 0.467, 0.3547, 0.852], ["O", "2i", 0.0866, 0.4447, 0.7822], ["O", "2i", 0.1961, 0.4398, 0.1605], ["N", "2i", 0.1262, 0.4701, 0.3453], ["N", "2i", 0.2961, 0.7866, 0.7288], ["N", "2i", 0.3, 0.9381, 0.5875], ["N", "2i", 0.4065, 0.3331, 0.3257], ["N", "2i", 0.4538, 0.8511, 0.5694], ["S", "2i", 0.2339, 0.3484, 0.5282]], "relaxed_in": "r²SCAN+rVV10", "before_relaxation": {"source": "a measured one from the Crystallography Open Database", "space_group": "P-1", "cell": {"a": 5.993, "b": 9.42, "c": 12.2, "alpha": 91.82, "beta": 92.58, "gamma": 101.08}, "sites": [["C", "2i", 0.0206, 0.0806, 0.1643], ["C", "2i", 0.0453, 0.9579, 0.7309], ["C", "2i", 0.0586, 0.9428, 0.3249], ["C", "2i", 0.0803, 0.486, 0.2338], ["C", "2i", 0.1496, 0.4203, 0.8953], ["C", "2i", 0.1883, 0.0204, 0.116], ["C", "2i", 0.2227, 0.8942, 0.68], ["C", "2i", 0.2245, 0.8825, 0.276], ["C", "2i", 0.2564, 0.385, 0.393], ["C", "2i", 0.2902, 0.9213, 0.1718], ["C", "2i", 0.3169, 0.3204, 0.8945], ["C", "2i", 0.4619, 0.7624, 0.6549], ["H", "2i", 0.0123, 0.3763, 0.9334], ["H", "2i", 0.0154, 0.9167, 0.3966], ["H", "2i", 0.042, 0.506, 0.386], ["H", "2i", 0.0492, 0.8519, 0.8742], ["H", "2i", 0.2187, 0.5134, 0.9339], ["H", "2i", 0.2334, 0.0472, 0.0447], ["H", "2i", 0.2455, 0.2281, 0.8572], ["H", "2i", 0.2936, 0.8143, 0.3139], ["H", "2i", 0.3636, 0.3033, 0.9702], ["H", "2i", 0.389, 0.357, 0.2589], ["H", "2i", 0.4047, 0.8801, 0.1386], ["H", "2i", 0.448, 0.134, 0.4809], ["H", "2i", 0.4508, 0.3645, 0.8556], ["O", "2i", 0.0894, 0.4433, 0.7811], ["O", "2i", 0.1866, 0.4432, 0.1615], ["N", "2i", 0.1197, 0.4705, 0.3447], ["N", "2i", 0.3106, 0.7847, 0.7256], ["N", "2i", 0.3119, 0.9386, 0.5866], ["N", "2i", 0.3963, 0.3348, 0.325], ["N", "2i", 0.4645, 0.85, 0.5709], ["S", "2i", 0.2383, 0.3527, 0.5259]]}}, "values": {"formation_energy_eV_per_atom": -0.166, "energy_above_hull_meV_per_atom": 192, "cohesive_energy_eV_per_atom": 4.88, "band_gap_eV": 3.19, "gap_is_direct": true, "least_direct_gap_eV": 3.19, "density_g_per_cm3": 1.5, "volume_Å3_per_atom": 9.77, "magnetic_order": "none", "covalent_groups_of_non_metals_per_formula_unit": {"C12H13N5O2S": 1}, "dimensions_of_bonding": 0, "is_polar": false, "nearest_neighbours_Å": {"H–N": 1.02, "C–H": 1.08, "C–O": 1.22, "C–N": 1.32, "C–C": 1.39, "C–S": 1.67}, "neighbours": {"C1, C3, C6, C8 and C10": "1 H at 1.08 to 1.09 Å and 2 C at 1.39 to 1.40 Å (C–C–C 120°)", "C2": "3 C (2 at 1.40 and 1 at 1.46 Å)", "C4": "2 O at 1.22 and 1.32 Å and 1 N at 1.38 Å", "C5": "2 H at 1.09 Å (109° apart), 1 O at 1.45 Å and 1 C at 1.50 Å (O–C–C 107°)", "C7": "2 N at 1.33 and 1.36 Å and 1 C at 1.46 Å", "C9": "2 N at 1.35 and 1.38 Å (115° apart) and 1 S at 1.67 Å", "C11": "3 H at 1.09 Å and 1 C at 1.50 Å", "C12": "3 N (1 at 1.32, 1 at 1.34 and 1 at 1.37 Å)", "H1, H2, H4, H5, H6, H7, H8, H9, H11 and H13": "1 C at 1.08 to 1.09 Å", "H3": "1 N at 1.03 Å, facing 1 S at 2.35 Å (N–H···S 165°)", "H10": "1 N at 1.03 Å, facing 1 O at 1.79 Å (N–H···O 137°)", "H12": "1 N at 1.02 Å, facing 1 N at 2.17 Å (N–H···N 132°)", "O1": "2 C at 1.32 and 1.45 Å (115° apart)", "O2": "1 C at 1.22 Å", "N1 and N4": "1 H at 1.03 Å and 2 C at 1.35 to 1.38 Å (C–N–C 127 to 130°)", "N2": "2 C at 1.32 and 1.36 Å (103° apart)", "N3": "1 C at 1.33 Å and 1 N at 1.35 Å (C–N–N 103°)", "N5": "1 H at 1.02 Å, 1 C at 1.34 Å and 1 N at 1.35 Å (C–N–N 109°)", "S": "1 C at 1.67 Å"}, "lowest_mixture_of_other_formulas": [{"formula": "NH4CH2O2N", "space_group": "Ibam", "share_of_atoms": 0.333, "formation_energy_eV_per_atom": -0.731, "structure_is_from": "the Materials Project"}, {"formula": "C", "share_of_atoms": 0.308}, {"formula": "(NH4)2S", "space_group": "Fm-3m", "share_of_atoms": 0.194, "formation_energy_eV_per_atom": -0.377, "structure_is_from": "OQMD"}, {"formula": "C3H6N6", "space_group": "P2_1/c", "share_of_atoms": 0.126, "formation_energy_eV_per_atom": -0.23}, {"formula": "(NH4)2S5", "space_group": "P2_1/c", "share_of_atoms": 0.038, "formation_energy_eV_per_atom": -0.3, "structure_is_from": "the Materials Project"}], "energy_above_that_mixture_meV_per_atom": 192}, "measured": ["Measured at 100 K: a = 5.993 Å, b = 9.420 Å, c = 12.200 Å, α = 91.82°, β = 92.58° and γ = 101.08° (Dolzhenko et al., Acta Crystallographica E, 2010; COD 2224966). The relaxed volume is 4.5% smaller. In the measured cell, the relaxed fractional coordinates put every atom but H within 0.21 Å of its measured place, and every H within 0.36 Å. A measured place of H is often rough, above all where it was found with X-rays, which hardly see H and put it too near the atom that it is bonded to."], "notes_on_the_results": {"notes": ["DFT reaches this structure both by itself and after a learned potential has taken the relaxation's first steps. No distortion of lower symmetry was looked for, except any that an order of spins or orbitals brings, so the crystal may be unstable against one.", "The strongest bonds, judged by their lengths, form separate C₁₂H₁₃O₂N₅S groups, and the shortest contact between those is H–N at 2.17 Å. Between atoms other than H it is N–N at 2.94 Å.", "No moments survive from a start with parallel spins.", "The band gap is direct, at the zone-boundary point k = (0, 0.5, −0.5). The valence bands are as high at a point near k = (−0.06, 0.4, 0.22), to within 0.01 eV. Here k is in the reciprocal axes of the conventional cell."]}, "run_times": {"relaxation_and_ground_state": ["The learned potential PET-MAD, first guess at the structure, which DFT may not use (66 atoms): 53 s on 4 vCPUs (Intel Xeon).", "r²SCAN+rVV10 single point, 2 runs (66 atoms, 16 k-points, spin-polarised): 16 to 21 s each on 16 vCPUs.", "r²SCAN+rVV10 relaxation, 4 runs (66 atoms): from 14 s (16 k-points, 2 steps) to 46 s (16 k-points, 15 steps) on 16 vCPUs (AMD EPYC), summing to 1.9 min.", "r²SCAN+rVV10 single point with band energies, 2 runs (66 atoms, 16 k-points): 16 s (bands at 39 k-points) and 27 s (bands at 82 k-points) on 16 vCPUs (AMD EPYC).", "Together these used 55 vCPU-minutes."]}}